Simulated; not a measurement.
{"formula": "Na6Si3OS8", "space_group": "P2_1/c", "property": "a calculation that gave no result", "of": "a U for most anions' p and metals' d shells, and the gap", "method": {"name": "ACBN0, starting from the crystal as relaxed in r²SCAN", "program": "Octopus 16.4", "in_general": "ACBN0 gives most anions' p shells and most metals' filled or filling d shells a U, from their Hartree–Fock energy, self-consistently in PBEsol without spin–orbit coupling. Its orbitals aren't orthogonalised, which can change gaps by 1 eV. A magnet starts from its ground state's order, and its orbitals' states aren't searched. On 67 crystals, four magnetic, our tests missed measured gaps by 0.5 eV on average, and by up to 2.4. Our own scripts read the gaps from them."}, "notes": ["Its times may leave out other runs that it had begun."], "structure": {"cell": {"a": 6.798, "b": 14.33, "c": 17.489, "beta": 112.23}, "sites": [["Na", "4e", 0.0105, 0.0744, 0.0888], ["Na", "4e", 0.0712, 0.6521, 0.8626], ["Na", "4e", 0.1024, 0.1861, 0.3256], ["Na", "4e", 0.2739, 0.0622, 0.5277], ["Na", "4e", 0.3485, 0.5011, 0.2919], ["Na", "4e", 0.4592, 0.1726, 0.9869], ["Si", "4e", 0.1911, 0.6462, 0.6509], ["Si", "4e", 0.3043, 0.643, 0.1246], ["Si", "4e", 0.4884, 0.2321, 0.1754], ["O", "4e", 0.1874, 0.7417, 0.1295], ["S", "4e", 0.0869, 0.5381, 0.1229], ["S", "4e", 0.1026, 0.1164, 0.843], ["S", "4e", 0.2092, 0.2464, 0.072], ["S", "4e", 0.2464, 0.6757, 0.3417], ["S", "4e", 0.2863, 0.5622, 0.574], ["S", "4e", 0.4116, 0.141, 0.2603], ["S", "4e", 0.4179, 0.6357, 0.0301], ["S", "4e", 0.4365, 0.6289, 0.775]], "relaxed_in": "r²SCAN", "starting_structure": "a measured one from the Crystallography Open Database"}, "notes_on_the_results": {"notes": ["The calculation was stopped at our limit on time or memory, which doesn't show that ACBN0 fails here."]}, "run_times": {"this_calculation": ["Octopus, PBEsol ACBN0 self-consistent DFT+U ground state, unfinished (72 atoms, 2×2×2 k-mesh, 40×84×96 real-space grid): 5.8 h on 60 vCPUs (Intel Xeon)."]}}